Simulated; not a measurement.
{"formula": "Hf2Rh2In", "space_group": "P4/mbm", "property": "plasma frequency and Fermi velocity", "method": {"name": "r²SCAN", "program": "The DFT code and BoltzTraP2 26.3.1", "known_error": "In our tests on 28 metals, its plasma frequencies missed the measured ones by 13% in the median and were mostly too high, most of all in the magnets Fe and FeSn, at 1.7 and 2.6 times the measured."}, "notes": ["BoltzTraP2 interpolated the bands from 296 irreducible k-points. The sums over the Fermi surface are at 300 K, without spin–orbit coupling. The plasma frequency is Drude's, unscreened. All electrons are taken to have one mean free path λ, which isn't calculated. Correlations that make electrons heavier are left out."], "values": {"plasma_frequency_eV": 3.91, "rms_fermi_velocity_1e5_m_per_s": 4.46, "resistivity_times_mean_free_path_1e-16_ohm_m2": 15.3, "lowest_plasma_frequency_eV": 3.85, "highest_plasma_frequency_eV": 4.02, "resistivity_times_mean_free_path_along_best_axis_1e-16_ohm_m2": 14.9, "resistivity_times_mean_free_path_along_worst_axis_1e-16_ohm_m2": 16.0}, "structure": {"cell": {"a": 7.569, "c": 3.201}, "sites": [["Hf", "4g", 0.163, 0.663, 0], ["Rh", "4h", 0.367, 0.867, 0.5], ["In", "2b", 0, 0, 0.5]], "relaxed_in": "r²SCAN", "starting_structure": "a calculated one from the Open Quantum Materials Database"}, "ground_state": {"method": "r²SCAN", "program": "dft", "energy_above_hull_meV_per_atom": 27, "magnetic_order": "none"}, "notes_on_the_results": {"notes": ["The plasma frequency is 3.85 eV in the ab plane and 4.02 along c, with a root mean square of 3.91. On their own k-mesh, these sums have 0.54 states per eV and atom at the Fermi level.", "The resistivity times λ is 14.9 × 10⁻¹⁶ Ω m² in the ab plane and 16.0 along c, with a harmonic mean of 15.3."]}, "run_times": {"this_property": ["r²SCAN single point with band energies (10 atoms, 252 k-points, bands at 54 k-points): 20 s on 4 vCPUs (AMD EPYC).", "r²SCAN single point with band energies, 4 runs (10 atoms, 252 k-points): from 11 s (bands at 126 k-points) to 22 s (bands at 320 k-points) on 16 vCPUs (AMD EPYC), summing to 67 s.", "BoltzTraP2, band interpolation and Boltzmann transport, 3 runs (10 atoms): from 5 s (10 bands, 54 irreducible k-points) to 7 s (10 bands, 296 irreducible k-points) on 4 vCPUs (AMD EPYC), summing to 18 s.", "Together these used 20 vCPU-minutes."]}}